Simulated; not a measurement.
{"material": "amorphous Si₂₃As₁₇Te₆₀", "family": "selector and phase-change alloys", "design": {"base": "Te", "second": "Si", "second_percent": 23, "third": "As", "third_percent": 17, "fourth": null, "fourth_percent": 0}, "nominal_atomic_percent": {"As": 17.0, "Si": 23.0, "Te": 60.0}, "method": "One cell of this glass, which learned potentials quenched from the melt and DFT then relaxed. One cell's values scatter about the glass's. The melts were cooled under a load, which was chosen to bring six trial glasses near their measured densities. So fast a quench leaves more disorder than a real glass has, and the composition may really crystallise or unmix. VASP then calculated the cells in r²SCAN+rVV10 at one k-point, without spin. A cell counts as relaxed if no force is over 0.15 eV/Å. A learned potential proposes how the ions follow a strain or a field, and directions in which it slides are pinned. That can leave one cell's modulus a fifth too high. The moduli are Voigt's averages, an upper bound. Neighbours are counted within 0.4 Å of the sum of their covalent radii but not across four-membered rings, and their means are over the atoms. The mean bond length averages each kind of bond's median. The formation energy is from the elements' crystals and molecules, whose runs had their own cutoff and k-meshes, with no correction. The electrons' responses are plain r²SCAN's. The spectrum is of independent electrons on a finer mesh, with the empty bands raised by HSE06's shift. Tauc's line is fitted where α is 100,000 to 400,000 per cm. The index is at 1550 nm, from that spectrum alone. The index leaves out the defects' absorption, below the Tauc gap or under 0.25 eV in r²SCAN. A nearly gapless cell's index can be a fifth from the others'.", "check_against_measurements": {"summary": "Against measurements on chalcogenide films and glasses, this method's mean error, and its root-mean-square error in a change, were: density 3% low and 4% (32 cases, and 1 with no value); Young's modulus 14% low and 20% (32 cases); index 7% high and 11% (18 cases); dielectric constant κ 4% high and 24% (8 cases, and 2 with no value); Tauc gap 22% low and 29% (27 cases). Over amorphous materials of all sorts, they were 1% high and 2% for 50 bond lengths, and 1% high and 13% for 53 coordination numbers. Between like materials the Tauc gap did no better than predicting no change. There were too few cases to judge dielectric constant κ. No formation energy or thermal conductivity was compared.", "properties": {"density": {"bar": "met", "least_change_taken_as_resolved": "10%"}, "Young's modulus": {"bar": "missed, with an error in a change of 20%, against a bar of 13% and 44% for predicting no change", "least_change_taken_as_resolved": "22%"}, "refractive index": {"bar": "missed, with an error in a change of 11%, against a bar of 3.5% and 22% for predicting no change", "least_change_taken_as_resolved": "13%"}, "mean bond length": {"bar": "missed, with an error in a change of 2.7% among films, against a bar of 2% and 22% for predicting no change", "least_change_taken_as_resolved": "4%"}, "mean coordination number": {"bar": "missed, with an error in a change of 13% (15% among films), against a bar of 10% and 69% for predicting no change", "least_change_taken_as_resolved": "17%"}}, "failed": {"Tauc gap, between like materials": "an error in a change of 29%, against a bar of 9% and 24% for predicting no change"}}, "atoms_in_the_cell": {"As": 16, "Si": 22, "Te": 58}, "density_g_per_cm3": 4.642, "youngs_modulus_gpa": 17.01, "mean_coordination": 2.667, "mean_bond_length_angstrom": 2.571, "formation_energy_ev_per_atom": 0.046, "bulk_modulus_gpa": 12.256, "shear_modulus_gpa": 6.704, "failures": [], "structure_from_the_learned_potential": {"cubic_cell_side_angstrom": 14.764, "positions_angstrom": {"As": [[8.282, 1.62, 12.726], [7.745, 13.363, 6.517], [4.426, 3.039, 8.515], [12.128, 9.491, 12.553], [13.116, 3.77, 5.107], [11.755, 1.991, 3.989], [13.865, 0.885, 3.262], [7.028, 5.7, 6.721], [8.866, 0.427, 5.316], [5.812, 14.308, 7.776], [8.292, 11.815, 9.223], [6.287, 5.646, 1.155], [9.959, 13.926, 3.507], [8.372, 2.751, 7.81], [12.936, 10.89, 10.653], [1.378, 8.47, 14.722]], "Si": [[1.111, 10.396, 8.391], [12.074, 10.199, 2.338], [14.533, 3.544, 12.008], [7.331, 13.993, 9.548], [3.402, 7.848, 1.09], [2.192, 14.439, 13.613], [7.301, 1.544, 3.914], [7.676, 2.318, 0.19], [14.439, 0.485, 5.546], [4.815, 5.158, 7.488], [6.139, 1.858, 7.397], [7.948, 4.083, 9.792], [14.703, 8.364, 1.91], [8.65, 11.907, 3.302], [2.213, 7.064, 7.055], [1.291, 6.074, 14.392], [14.32, 2.614, 8.563], [9.178, 3.648, 1.412], [1.753, 2.759, 12.922], [10.048, 12.752, 12.457], [2.069, 11.266, 11.383], [10.907, 11.065, 13.821]], "Te": [[5.555, 3.522, 14.514], [9.404, 3.967, 11.851], [2.93, 5.064, 12.787], [5.098, 1.959, 5.067], [6.497, 8.256, 3.322], [14.409, 10.434, 3.383], [3.37, 5.492, 5.446], [11.564, 2.975, 1.412], [12.711, 1.859, 11.732], [5.902, 10.736, 8.681], [3.95, 9.444, 2.919], [2.501, 9.499, 6.456], [7.662, 11.734, 0.972], [9.918, 8.742, 11.356], [9.333, 0.734, 9.218], [13.76, 5.243, 13.752], [8.834, 5.985, 0.532], [3.92, 13.357, 0.311], [9.07, 9.596, 0.029], [0.985, 13.074, 5.74], [0.815, 4.404, 9.848], [3.267, 1.06, 11.78], [1.047, 1.466, 0.209], [8.187, 6.465, 8.974], [2.285, 12.507, 9.195], [14.535, 6.471, 7.621], [11.754, 9.305, 8.994], [5.69, 3.527, 10.754], [1.131, 2.234, 6.63], [1.031, 9.07, 10.579], [6.69, 8.256, 6.059], [5.376, 9.2, 10.868], [11.362, 13.04, 10.381], [12.18, 0.291, 6.682], [0.141, 3.263, 2.99], [12.038, 3.344, 7.93], [6.531, 11.971, 4.649], [0.526, 12.593, 12.907], [13.11, 7.719, 5.4], [5.398, 7.629, 14.341], [10.084, 9.865, 3.896], [4.164, 10.85, 12.76], [14.437, 0.56, 10.026], [7.886, 11.474, 11.847], [3.68, 6.706, 9.085], [11.67, 12.733, 5.153], [2.782, 13.703, 3.761], [2.598, 5.457, 1.8], [6.217, 13.838, 11.815], [7.036, 0.362, 1.717], [13.629, 10.836, 7.342], [10.091, 0.075, 13.853], [12.069, 12.274, 0.923], [11.383, 5.678, 4.639], [1.647, 12.259, 1.615], [12.327, 7.998, 1.135], [8.196, 3.895, 3.713], [0.561, 6.624, 3.642]]}}, "structure_relaxed_by_dft": {"cubic_cell_side_angstrom": 14.884, "positions_angstrom": {"As": [[8.258, 1.582, 12.879], [7.884, 13.494, 6.568], [4.407, 2.946, 8.563], [12.189, 9.623, 12.575], [13.133, 3.871, 5.096], [11.795, 2.046, 3.943], [13.959, 0.962, 3.256], [7.079, 5.598, 6.85], [8.984, 0.464, 5.367], [5.876, 14.34, 7.768], [8.354, 11.892, 9.307], [6.333, 5.694, 1.174], [10.087, 14.053, 3.558], [8.355, 2.71, 7.87], [13.036, 11.034, 10.65], [1.477, 8.551, 14.848]], "Si": [[1.181, 10.455, 8.458], [12.243, 10.381, 2.324], [14.626, 3.597, 12.124], [7.334, 14.064, 9.616], [3.49, 7.915, 1.119], [2.154, 14.539, 13.742], [7.407, 1.568, 3.966], [7.71, 2.333, 0.23], [14.496, 0.561, 5.572], [4.833, 5.078, 7.56], [6.155, 1.785, 7.465], [7.933, 3.981, 9.903], [0.034, 8.467, 1.916], [8.763, 12.031, 3.315], [2.247, 7.105, 7.121], [1.356, 6.137, 14.53], [14.329, 2.731, 8.614], [9.253, 3.659, 1.4], [1.728, 2.814, 13.049], [10.128, 12.861, 12.501], [2.101, 11.341, 11.498], [11.044, 11.227, 13.898]], "Te": [[5.55, 3.513, 14.729], [9.412, 3.855, 11.95], [2.968, 5.092, 12.905], [5.204, 2.022, 5.098], [6.607, 8.309, 3.466], [14.595, 10.571, 3.375], [3.404, 5.508, 5.519], [11.632, 2.938, 1.353], [12.847, 1.845, 11.886], [5.961, 10.764, 8.792], [4.073, 9.469, 2.995], [2.635, 9.55, 6.578], [7.669, 11.682, 1.046], [9.952, 8.968, 11.406], [9.354, 0.681, 9.226], [13.934, 5.278, 13.945], [8.857, 5.997, 0.516], [3.951, 13.546, 0.299], [9.251, 9.725, 0.015], [0.975, 13.293, 5.766], [0.709, 4.53, 9.933], [3.218, 1.079, 11.938], [0.957, 1.459, 0.187], [8.105, 6.398, 9.154], [2.362, 12.556, 9.297], [14.656, 6.569, 7.666], [11.819, 9.487, 8.973], [5.662, 3.397, 10.812], [1.036, 2.348, 6.685], [1.073, 9.154, 10.657], [6.692, 8.148, 6.201], [5.367, 9.209, 10.958], [11.549, 13.243, 10.508], [12.257, 0.296, 6.739], [0.07, 3.377, 3.007], [12.055, 3.43, 7.981], [6.649, 12.172, 4.672], [0.512, 12.701, 12.974], [13.278, 7.824, 5.356], [5.482, 7.663, 14.46], [10.232, 9.985, 3.852], [4.192, 10.861, 12.866], [14.572, 0.692, 10.07], [7.985, 11.525, 11.914], [3.704, 6.645, 9.146], [11.697, 12.809, 5.284], [2.775, 13.838, 3.771], [2.664, 5.542, 1.826], [6.207, 13.919, 11.858], [7.218, 0.356, 1.769], [13.813, 10.9, 7.398], [10.035, 14.872, 13.994], [12.245, 12.443, 0.87], [11.447, 5.846, 4.645], [1.783, 12.29, 1.622], [12.53, 8.178, 1.128], [8.348, 3.908, 3.729], [0.604, 6.706, 3.661]]}}, "run_times": ["melt and quench on a learned NEP in LAMMPS, and an anneal on PET-MAD-S 1.6, 6 runs (96 to 104 atoms): 950 to 1,128 s each on 4 vCPUs (AMD EPYC).", "r²SCAN+rVV10 relaxation in VASP, 6 runs (96 to 104 atoms): 577 to 1,228 s each on 16 vCPUs (AMD EPYC, Intel Xeon).", "a step, with no result, 4 runs: 201 to 9,457 s each on 16 vCPUs (AMD EPYC).", "r²SCAN+rVV10 elastic constants in VASP, 6 runs (96 to 104 atoms): 815 to 1,441 s each on 16 vCPUs (AMD EPYC, Intel Xeon).", "HSE06 levels in VASP, 4 runs (96 to 104 atoms): 141 to 265 s each on 16 vCPUs (AMD EPYC, Intel Xeon).", "r²SCAN optical spectrum in VASP, 4 runs (96 to 104 atoms): 515 to 1,020 s each on 16 vCPUs (AMD EPYC, Intel Xeon)."]}